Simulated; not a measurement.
{"formula": "MgAu2Ga", "space_group": "P6_3/mmc", "property": "surface energy and work function", "of": {"face": "(1 0 -1 0)", "terminations": ["MgAu2, with MgAu2 at 1.27 Å beneath it as cut", "2 Ga, with MgAu2 at 1.27 Å beneath it as cut"]}, "method": {"name": "r²SCAN on a slab", "program": "dft", "known_error": "In our r²SCAN tests, work functions were 0.2 eV too low on average and up to 0.7 (37 faces of 16 crystals), and five elements' mean surface energies within 21% of measurement; compounds' are untested."}, "notes": ["The surface stress is rough: in our test on one face of a metal, it went from 0.8 to 1.9 N/m with the mesh and the thickness.", "The cut breaks 15.8 Au–Ga (2.65 Å), 15.8 Mg–Ga (3.34 Å), 10.5 Mg–Au (2.89 Å) and 5.3 Au–Au (2.97 Å) bonds per nm², for the two new faces together.", "The slab's two sides differ, so its energy and stress are their means, and any pair of numbers is in the order of the terminations.", "The slab is bare and stoichiometric. A learned potential (PET-OMat) chose its cut and starting positions, from which r²SCAN relaxed it, with its middle held. A reconstruction may have been missed, and no other thickness was tried.", "The values leave out spin–orbit coupling."], "structure": {"cell": {"a": 4.387, "c": 8.682}, "sites": [["Mg", "2c", "1/3", "2/3", 0.25], ["Au", "4f", "1/3", "2/3", 0.5897], ["Ga", "2a", 0, 0, 0]], "relaxed_in": "r²SCAN", "starting_structure": "a measured one from the Crystallography Open Database", "slab": {"atoms": 24, "thickness_A": 11.4, "surface_cell": {"a": 4.39, "b": 8.68, "gamma": 90.0}}}, "values": {"mean_surface_energy_J_per_m2": 1.04, "work_function_eV": [4.19, 4.29], "mean_tensile_surface_stress_averaged_over_directions_N_per_m": 0.8, "outer_atoms_move_out_from_slab_middle_A": [{"Mg": -0.25, "Au": -0.17}, {"Ga": 0.1}]}, "ground_state": {"method": "r²SCAN", "program": "dft", "energy_above_hull_meV_per_atom": 0, "magnetic_order": "none"}, "notes_on_the_results": {"notes": ["Relaxing forms new Ga–Ga bonds of 2.64 Å.", "Another cut of this face gives 1.09 J/m²."]}, "run_times": {"this_property": ["The learned potential PET-OMat, first guess at the structure, which DFT may not use (8 atoms): 7 s on 4 vCPUs (AMD EPYC).", "The learned potential PET-OMat, screening and relaxations of candidate slabs, 3 runs (at most 112 atoms): from 49 s (1 face) to 8.3 min (13 faces) on 16 vCPUs, summing to 10 min.", "r²SCAN relaxation in a fixed cell, 7 runs (cell with vacuum): from 24 s (16 atoms, 81 k-points, 6 steps) to 2.0 min (32 atoms, 45 k-points, 6 steps) on 16 vCPUs (AMD EPYC), summing to 8.5 min.", "r²SCAN single point, 8 runs: from 14 s (16 atoms, 169 k-points, cell with vacuum) to 2.0 min (32 atoms, 104 k-points, cell with vacuum) on 16 vCPUs (AMD EPYC), summing to 8.4 min.", "r²SCAN single point, 3 runs (8 atoms): from 25 s (1,352 k-points) to 2.2 min (1,495 k-points) on 4 vCPUs (AMD EPYC), summing to 4.0 min.", "Together these used 7.4 vCPU-hours.", "These runs were for 7 cuts of its faces together."]}}